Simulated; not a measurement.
{"formula": "SnGeCl4", "space_group": "C2/m", "property": "band gap", "method": {"name": "HSE06, without phonons or spin–orbit coupling, but for the values that name the coupling", "program": "dft", "known_error": "In our tests on 31 oxides and halides of Zn, Cd, Ga, In, Ge, Sn or Sb, HSE06's gap was nearly always narrower than the measured one, by 0.55 eV on average."}, "notes": ["HSE06's band edges were sought on its k-mesh, at points where the ground state's bands lie at or near their edges, and where its own levels pointed to a narrower gap. So a place that symmetry doesn't fix is usually taken from those bands, and is only rough.", "The change that spin–orbit coupling makes to the gap is from HSE06 made self-consistent with it.", "Coordinates of k are in the reciprocal axes of the conventional cell."], "structure": {"cell": {"a": 11.685, "b": 4.038, "c": 7.093, "beta": 102.02}, "sites": [["Sn", "2a", 0, 0, 0], ["Ge", "2d", 0, 0.5, 0.5], ["Cl", "4i", 0.1252, 0, 0.3915], ["Cl", "4i", 0.3683, 0, 0.1419]], "relaxed_in": "r²SCAN+rVV10", "starting_structure": "a calculated one from the Alexandria database"}, "values": {"band_gap_eV": 3.19, "gap_type": "indirect", "valence_top_at": "near k = (0.22, 0.27, 0.13)", "conduction_bottom_at": "zone-boundary point k = (1, 0, 0)", "least_direct_gap_eV": 3.45, "least_direct_gap_at": "zone-boundary point k = (1, 0, 0)", "band_gap_with_spin_orbit_eV": 3.17, "least_direct_gap_with_spin_orbit_eV": 3.42}, "ground_state": {"method": "r²SCAN+rVV10", "program": "dft", "energy_above_hull_meV_per_atom": 102, "band_gap_eV": 2.55, "band_gap_with_spin_orbit_eV": 2.53, "magnetic_order": "none"}, "run_times": {"this_property": ["HSE06 single point with band energies, 2 runs (6 atoms): 7 s (30 k-points, bands at 2 k-points) and 13 s (72 k-points, bands at 6 k-points) on 16 vCPUs (Intel Xeon).", "HSE06+SOC single point with band energies (6 atoms, 30 k-points, bands at 2 k-points): 54 s on 16 vCPUs (Intel Xeon).", "Together these used 20 vCPU-minutes."]}}